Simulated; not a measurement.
{"formula": "Lu2Rh3Cd", "space_group": "P-3m1", "property": "orbital make-up of the electronic states", "method": {"name": "r²SCAN, with Löwdin's projections of the states", "program": "our DFT code", "known_error": "In our tests on 61 crystals, our DFT code and VASP agreed within 0.05 eV on a centre and 1 point on a share nine times in ten, but another choice of orbitals often changes a share by 10 to 60% of itself, and typically moves a centre by 0.1 eV, or by 0.3 for an early metal's d and 0.7 for a metal's p."}, "notes": ["Our DFT code projects the states on free atoms' orbitals, made orthogonal by Löwdin's method, and our own script averages over energy, so counts and shares are approximate.", "A shell's centre is the mean energy of the middle 80% of its filled states, over all its element's atoms, and its marks are the means around their 10% and 90% points. Its count includes its share of the bonds, so a formally empty shell has one too.", "In our tests against measurement (in arXiv:1505.05245 and arXiv:2007.11150), r²SCAN put the d states of Zn and Cd 1.6 to 3.2 eV too high.", "Energies are from the Fermi level, and states are counted down to −12 eV, or −17 for Lu 5d and Cd 4d. A shell may have gaps between its marks, so its centre is a mean and needn't be a level. Weight in a distant band can pull a mark far out, and the centre too.", "Densities of states are of both spins, and are converged to about 5%, except beside narrow peaks and in dips. Those at the Fermi level are averaged over about 0.1 eV, so beside a steep edge they take in its tail.", "The rest of the states lies in shells that aren't named, such as most elements' outer s, or in no orbital, as between the atoms. Most metals' empty p shells aren't projected on, so their neighbours' counts and shares take in part of that weight.", "The d shell of Lu is wide enough to take in part of the neighbours' states, so its weight in the filled states and at the Fermi level can be too high.", "r²SCAN puts Lu's filled 4f levels too high, so their centre is too shallow.", "These states are calculated without spin–orbit coupling, which would split Lu 4f."], "values": {"filled_shells": {"Lu 5d": {"electrons_per_atom": 2.1, "centre_eV": -2.69, "lower_mark_eV": -4.6, "upper_mark_eV": -0.9}, "Lu 4f": {"electrons_per_atom": 14.0, "centre_eV": -4.17, "lower_mark_eV": -4.3, "upper_mark_eV": -4.1}, "Rh 4d": {"electrons_per_atom": 8.5, "centre_eV": -2.21, "lower_mark_eV": -3.7, "upper_mark_eV": -1.1}, "Cd 4d": {"electrons_per_atom": 9.9, "centre_eV": -8.77, "lower_mark_eV": -8.8, "upper_mark_eV": -8.6}}, "states_at_the_fermi_level_per_eV_per_atom": 0.19, "mean_states_per_eV_per_atom_in_ranges_from_the_fermi_level": {"−1.5 to 0 eV": 0.87, "−0.3 to 0 eV": 0.24, "0 to 0.3 eV": 0.2, "0 to 1.5 eV": 0.43}, "shares_at_the_fermi_level_percent": {"Lu 5d": 33, "Rh 4d": 31, "the rest": 35}, "states_at_the_fermi_level_per_eV_per_atom_of_its_element": {"Lu 5d": 0.19, "Lu 4f": 0.002, "Rh 4d": 0.12, "Cd 4d": 0.006}}, "structure": {"cell": {"a": 4.656, "c": 5.614}, "sites": [["Lu", "2d", "1/3", "2/3", 0.1848], ["Rh", "1a", 0, 0, 0], ["Rh", "2d", "1/3", "2/3", 0.68], ["Cd", "1b", 0, 0, 0.5]], "relaxed_in": "r²SCAN", "starting_structure": "a guess, made by putting other elements into another crystal's structure, and relaxing or resizing it with learned potentials"}, "ground_state": {"method": "r²SCAN", "program": "our DFT code", "energy_above_hull_meV_per_atom": 0, "magnetic_order": "none"}, "notes_on_the_results": {"notes": ["Within 1.5 eV of the Fermi level the density of states, per eV and atom and averaged over about 0.1 eV, is highest (2.05) at the lower end of that range. Within 1.5 eV of the Fermi level it is lowest (0.19) at the Fermi level."]}, "run_times": {"this_property": ["Our DFT code, r²SCAN single point with density of states (6 atoms, 567 k-points, 3,072-point k-mesh for the density of states): 26 s on 16 vCPUs (Intel Xeon)."]}}